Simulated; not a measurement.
{"formula": "ScPd6Si4", "space_group": "P-6m2", "property": "plasma frequency and Fermi velocity", "method": {"name": "r²SCAN", "program": "The DFT code and BoltzTraP2 26.3.1", "known_error": "In our tests on 28 metals, its plasma frequencies missed the measured ones by 13% in the median and were mostly too high, most of all in the magnets Fe and FeSn, at 1.7 and 2.6 times the measured."}, "notes": ["BoltzTraP2 interpolated the bands from 273 irreducible k-points. The sums over the Fermi surface are at 300 K, without spin–orbit coupling. The plasma frequency is Drude's, unscreened. All electrons are taken to have one mean free path λ, which isn't calculated. Correlations that make electrons heavier are left out."], "values": {"plasma_frequency_eV": 2.92, "rms_fermi_velocity_1e5_m_per_s": 3.64, "resistivity_times_mean_free_path_1e-16_ohm_m2": 24.3, "lowest_plasma_frequency_eV": 2.75, "highest_plasma_frequency_eV": 3.24, "resistivity_times_mean_free_path_along_best_axis_1e-16_ohm_m2": 18.0, "resistivity_times_mean_free_path_along_worst_axis_1e-16_ohm_m2": 29.4}, "structure": {"cell": {"a": 7.139, "c": 3.723}, "sites": [["Sc", "1a", 0, 0, 0], ["Pd", "3j", 0.5345, 0.4655, 0], ["Pd", "3k", 0.1954, 0.8046, 0.5], ["Si", "1c", "1/3", "2/3", 0], ["Si", "3k", 0.8125, 0.1875, 0.5]], "relaxed_in": "r²SCAN", "starting_structure": "a calculated one from the Alexandria database"}, "ground_state": {"method": "r²SCAN", "program": "dft", "energy_above_hull_meV_per_atom": 1, "magnetic_order": "none"}, "notes_on_the_results": {"notes": ["The plasma frequency is 2.75 eV in the ab plane and 3.24 along c, with a root mean square of 2.92. On their own k-mesh, these sums have 0.37 states per eV and atom at the Fermi level.", "The resistivity times λ is 29.4 × 10⁻¹⁶ Ω m² in the ab plane and 18.0 along c, with a harmonic mean of 24.3."]}, "run_times": {"this_property": ["r²SCAN single point with band energies (11 atoms, 396 k-points, bands at 56 k-points): 27 s on 4 vCPUs (AMD EPYC).", "r²SCAN single point with band energies, 4 runs (11 atoms, 396 k-points): from 14 s (bands at 120 k-points) to 21 s (bands at 273 k-points) on 16 vCPUs (AMD EPYC), summing to 66 s.", "BoltzTraP2, band interpolation and Boltzmann transport, 3 runs (11 atoms, 6 bands): from 5 s (56 irreducible k-points) to 8 s (120 irreducible k-points) on 4 vCPUs (AMD EPYC), summing to 20 s.", "Together these used 21 vCPU-minutes."]}}